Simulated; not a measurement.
{"formula": "YScFe4", "space_group": "F-43m", "property": "electric field gradients and quadrupole couplings", "method": {"name": "r²SCAN", "program": "dft", "known_error": "In our tests on 74 crystals, none a known magnet or with a U, 83 quadrupole couplings lay typically 10% from the measured ones, but small ones can be far off, and in four salts with nearly degenerate d orbitals Fe's Mössbauer splittings were mostly 1.6 to 3 times too large."}, "notes": ["The gradients are for atoms at rest. Vzz is the tensor's principal value of largest size.", "The gradients are those of the magnetic state, whose order, uneven filling of the orbitals or slight distortion can give a site a gradient or an asymmetry that the structure's symmetry forbids. Where it makes a site's atoms differ, the largest is given.", "The remaining notes are on the crystal's structure and ground state.", "r²SCAN puts the magnetic metals Cr, Fe and Co too low in energy beside many of their compounds, so one that has been made can seem unstable, most of all where that element is among its competing phases.", "r²SCAN can give a metal moments that are too large, or that the real one lacks, and can choose the wrong order."], "values": {"sites": {"Y": {"Vzz_1e21_V_per_m2": 0.0}, "Sc": {"Vzz_1e21_V_per_m2": 0.0}, "Fe": {"Vzz_1e21_V_per_m2": -5.42, "asymmetry": 0.0, "Vzz_axis": "along ⟨111⟩"}}}, "structure": {"cell": {"a": 7.21}, "sites": [["Y", "4a", 0, 0, 0], ["Sc", "4c", 0.25, 0.25, 0.25], ["Fe", "16e", 0.6248, 0.6248, 0.6248]], "relaxed_in": "r²SCAN", "starting_structure": "a calculated one from the Materials Project"}, "ground_state": {"method": "r²SCAN", "program": "dft", "energy_above_hull_meV_per_atom": 44, "magnetic_order": "ferrimagnetic"}, "notes_on_the_results": {"notes": ["Among the atoms of Fe, Vzz lies along 4 different directions.", "By Löwdin's projections, Fe's d orbitals hold 6.79 electrons, and dxy + dx²−y² − (dxz + dyz)/2 − dz² is −0.06, with z along the axis of Vzz. These counts move charge from anions to cations, so they compare only between sites with like neighbours, and to about 0.03 electron. A positive imbalance makes Vzz more positive, but uneven p orbitals, which aren't counted, often outweigh it."]}, "run_times": {"this_property": ["r²SCAN single point with electric field gradients (6 atoms, 16×16×16 k-mesh, spin-polarised): 33 s on 16 vCPUs (AMD EPYC).", "r²SCAN single point with electric field gradients (6 atoms, 2,000 k-points, spin-polarised): 52 s on 4 vCPUs (AMD EPYC).", "r²SCAN single point (6 atoms, 1,024 k-points, spin-polarised): 35 s on 4 vCPUs (AMD EPYC).", "Together these used 15 vCPU-minutes."]}}